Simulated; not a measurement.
{"formula": "ThPdIn", "space_group": "P-62m", "property": "orbital make-up of the electronic states", "method": {"name": "r²SCAN, with Löwdin's projections of the states", "program": "our DFT code", "known_error": "In our tests on 61 crystals, our DFT code and VASP agreed within 0.05 eV on a centre and 1 point on a share nine times in ten, but another choice of orbitals often changes a share by 10 to 60% of itself, and typically moves a centre by 0.1 eV, or by 0.3 for an early metal's d and 0.7 for a metal's p."}, "notes": ["Our DFT code projects the states on free atoms' orbitals, made orthogonal by Löwdin's method, and our own script averages over energy, so counts and shares are approximate.", "A shell's centre is the mean energy of the middle 80% of its filled states, over all its element's atoms, and its marks are the means around their 10% and 90% points. Its count includes its share of the bonds, so a formally empty shell has one too.", "Energies are from the Fermi level, and states are counted down to −12 eV, or −17 for Th 6d, In 5s and In 5p. A shell may have gaps between its marks, so its centre is a mean and needn't be a level. Weight in a distant band can pull a mark far out, and the centre too.", "Densities of states are of both spins, and are converged to about 5%, except beside narrow peaks and in dips. Those at the Fermi level are averaged over about 0.1 eV, so beside a steep edge they take in its tail.", "The rest of the states lies in shells that aren't named, such as most elements' outer s, or in no orbital, as between the atoms. Most metals' empty p shells aren't projected on, so their neighbours' counts and shares take in part of that weight.", "The d shell of Th is wide enough to take in part of the neighbours' states, so its weight in the filled states and at the Fermi level can be too high.", "The f shell of Th is empty in the free atom, so its count is mixed in from other states, and its weight in the filled states and at the Fermi level depends much on the projection.", "These states are calculated without spin–orbit coupling, which would split In 5p, Th 5f and Th 6d."], "structure": {"cell": {"a": 7.576, "c": 4.224}, "sites": [["Th", "3f", 0.416, 0, 0], ["Pd", "1a", 0, 0, 0], ["Pd", "2d", "1/3", "2/3", 0.5], ["In", "3g", 0.7544, 0, 0.5]], "relaxed_in": "r²SCAN", "starting_structure": "a calculated one from the Open Quantum Materials Database"}, "values": {"filled_shells": {"Th 6d": {"electrons_per_atom": 2.7, "centre_eV": -2.45, "lower_mark_eV": -5.5, "upper_mark_eV": -0.4}, "Th 5f": {"electrons_per_atom": 0.5, "centre_eV": -1.79, "lower_mark_eV": -4.2, "upper_mark_eV": -0.3}, "Pd 4d": {"electrons_per_atom": 9.1, "centre_eV": -3.74, "lower_mark_eV": -4.5, "upper_mark_eV": -2.7}, "In 5s": {"electrons_per_atom": 1.1, "centre_eV": -5.86, "lower_mark_eV": -7.8, "upper_mark_eV": -2.0}, "In 5p": {"electrons_per_atom": 2.2, "centre_eV": -2.39, "lower_mark_eV": -5.4, "upper_mark_eV": -0.5}}, "states_at_the_fermi_level_per_eV_per_atom": 0.48, "mean_states_per_eV_per_atom_in_ranges_from_the_fermi_level": {"−1.5 to 0 eV": 0.63, "−0.3 to 0 eV": 0.44, "0 to 0.3 eV": 0.51, "0 to 1.5 eV": 0.8}, "shares_at_the_fermi_level_percent": {"Th 6d": 48, "In 5p": 21, "Th 5f": 11, "Pd 4d": 7, "In 5s": 1, "the rest": 11}, "states_at_the_fermi_level_per_eV_per_atom_of_its_element": {"Th 6d": 0.68, "Th 5f": 0.16, "Pd 4d": 0.1, "In 5s": 0.019, "In 5p": 0.3}}, "ground_state": {"method": "r²SCAN", "program": "our DFT code", "energy_above_hull_meV_per_atom": 0, "magnetic_order": "none"}, "notes_on_the_results": {"notes": ["Within 1.5 eV of the Fermi level the density of states, per eV and atom and averaged over about 0.1 eV, is highest (1.62) at the upper end of that range. Within 1.5 eV of the Fermi level it is lowest (0.43) at −0.15 eV."]}, "run_times": {"this_property": ["Our DFT code, r²SCAN single point with density of states (9 atoms, 324 k-points, 1,600-point k-mesh for the density of states): 32 s on 16 vCPUs (AMD EPYC)."]}}